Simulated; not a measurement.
{"formula": "CoPd3", "space_group": "I4/mmm", "property": "Bader charges", "method": {"name": "r²SCAN, with Bader's analysis of the density", "program": "our DFT code", "known_error": "In our tests on over 100 crystals, our DFT code's and VASP's mean charges of an element differed by 0.01 e in the median, and by about 0.3 e at most, in perchlorates, where our DFT code's match a calculation with all the electrons."}, "notes": ["A Bader charge is not an oxidation state: in a salt it's usually smaller, and in an alloy it also counts how the atoms share the space.", "Our own script averages the atoms' charges, and gives any maximum of the density on a bond between two like atoms of a non-metal or metalloid to those atoms.", "Electrons between the atoms, as in an electride, count as an atom's unless the density has a maximum there.", "The remaining notes are on the crystal's structure and ground state.", "r²SCAN puts the magnetic metals Cr, Fe and Co too low in energy beside many of their compounds, so one that has been made can seem unstable, most of all where that element is among its competing phases.", "r²SCAN can give a metal moments that are too large, or that the real one lacks, and can choose the wrong order."], "caution": "The crystal's structure or ground state is in some doubt; see the notes after the results.", "structure": {"cell": {"a": 3.826, "c": 15.589}, "sites": [["Co", "4e", 0, 0, 0.1263], ["Pd", "4c", 0, 0.5, 0], ["Pd", "4d", 0, 0.5, 0.25], ["Pd", "4e", 0, 0, 0.3757]], "relaxed_in": "r²SCAN", "starting_structure": "a calculated one from the Alexandria database"}, "values": {"mean_charges_e": {"Co": 0.6, "Pd": -0.2}, "mean_basin_volumes_Å3": {"Co": 11.0, "Pd": 15.3}}, "ground_state": {"method": "r²SCAN", "program": "our DFT code", "energy_above_hull_meV_per_atom": 37, "magnetic_order": "ferromagnetic"}, "notes_on_the_results": {"notes": ["The remaining notes are on the crystal's structure and ground state.", "Another structure of this formula, one from Alexandria in space group P4/mmm, lies 33 meV per atom below the crystal."]}, "run_times": {"this_property": ["Our DFT code, r²SCAN single point with Bader charges (8 atoms, 784 k-points, spin-polarised): 82 s on 4 vCPUs (AMD EPYC)."]}}